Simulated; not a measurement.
{"formula": "Ta10Ge6B", "space_group": "P-31m", "property": "relaxed structure and formation energy", "method": {"name": "r²SCAN", "program": "dft", "known_error": "On alloys and other crystals with few anions or none in our tests, it missed measured formation enthalpies by 0.05 eV per atom and volumes by 1.5% on average. Its competing phases and elements may have used any of our builds. Put on one zero, their energies agreed within 0.13 meV per atom in nine of ten, but about one magnetic run in fifty ended in another state."}, "notes": ["A learned potential took the relaxation's first steps, and DFT finished it. No distortion of lower symmetry was looked for, except any that an order of spins or orbitals brings, so the crystal may be unstable against one.", "The values with spin–orbit coupling rest on a further run, with no atom moved. All the others leave it out.", "The hull is built from a list of measured and predicted phases of these elements, in the same method. Most of those were relaxed by a learned potential and then loosely by DFT, which in a few left the potential's cell as it was.", "In our tests the cohesive energies of 22 transition metals missed by 0.4 eV per atom on average, and a compound carries its elements' errors in proportion.", "The states at the Fermi level are averaged over about 0.1 eV.", "A label such as Ta1 counts that element's sites, in the structure's order.", "The formation energy is relative to bcc Ta, diamond Ge and α-rhombohedral B.", "Our list of phases has no other structure of this formula, so none was compared."], "values": {"formation_energy_eV_per_atom": -0.477, "energy_above_hull_meV_per_atom": 0, "cohesive_energy_eV_per_atom": 6.89, "band_gap_eV": 0.0, "states_at_fermi_level_per_eV_per_atom": 0.37, "unenhanced_sommerfeld_coefficient_mJ_per_K2_per_mol_of_atoms": 0.87, "density_g_per_cm3": 13.95, "volume_Å3_per_atom": 15.8, "magnetic_order": "none", "formation_energy_with_spin_orbit_eV_per_atom": -0.486, "band_gap_with_spin_orbit_eV": 0.0, "states_at_fermi_level_with_spin_orbit_per_eV_per_atom": 0.38, "dimensions_of_bonding": 3, "is_polar": false, "nearest_neighbours_Å": {"Ta–B": 2.28, "Ta–Ge": 2.65, "Ta–Ta": 2.65}, "neighbours": {"Ta1": "8 Ta (2 at 2.65 and 6 at 3.25 Å) and 6 Ge at 2.70 Å", "Ta2": "8 Ta (2 at 2.65 and 6 at 3.24 Å) and 6 Ge at 2.68 Å", "Ta3": "1 B at 2.28 Å, 5 Ge at 2.65 to 2.93 Å and 10 Ta at 3.21 to 3.25 Å", "Ge": "9 Ta at 2.65 to 2.93 Å and 2 Ge at 3.05 and 3.11 Å", "B": "6 Ta at 2.28 Å [BTa₆ octahedron]"}, "lowest_mixture_of_other_formulas": [{"formula": "Ta5Ge3B", "space_group": "P6_3/mcm", "share_of_atoms": 0.529, "formation_energy_eV_per_atom": -0.497, "structure_is_from": "the Materials Project"}, {"formula": "Ta5Ge3", "space_group": "I4/mcm", "share_of_atoms": 0.471, "formation_energy_eV_per_atom": -0.418, "structure_is_from": "our own calculations"}], "energy_above_that_mixture_meV_per_atom": -17}, "structure": {"cell": {"a": 7.65, "c": 5.299}, "sites": [["Ta", "2c", "1/3", "2/3", 0], ["Ta", "2d", "1/3", "2/3", 0.5], ["Ta", "6k", 0.242, 0, 0.251], ["Ge", "6k", 0.3973, 0, 0.7465], ["B", "1a", 0, 0, 0]], "relaxed_in": "r²SCAN", "before_relaxation": {"source": "a guess, made by putting other elements into another crystal's structure, and relaxing or resizing it with learned potentials", "space_group": "P-31m", "cell": {"a": 7.653, "c": 5.302}, "sites": [["Ta", "2c", "1/3", "2/3", 0], ["Ta", "2d", "1/3", "2/3", 0.5], ["Ta", "6k", 0.2421, 0, 0.2584], ["Ge", "6k", 0.3979, 0, 0.7496], ["B", "1a", 0, 0, 0]]}}, "notes_on_the_results": {"notes": ["The relaxed crystal is itself among the listed phases, one built by analogy with a form of Ta₁₀Al₆B.", "No lower state came from starting with parallel spins."]}, "run_times": {"relaxation_and_ground_state": ["The learned potential PET-MAD, first guess at the structure, which DFT may not use (17 atoms): 12 s on 4 vCPUs (AMD EPYC).", "r²SCAN single point, 2 runs (17 atoms): 16 s (175 k-points, light settings) and 18 s (45 k-points, spin-polarised) on 4 vCPUs (AMD EPYC).", "r²SCAN single point, 3 runs (17 atoms): from 7 s (175 k-points, spin-polarised, light settings) to 11 s (490 k-points) on 16 vCPUs (AMD EPYC), summing to 27 s.", "r²SCAN relaxation (17 atoms, 175 k-points, 6 steps): 11 s on 16 vCPUs (AMD EPYC).", "r²SCAN single point with band energies (17 atoms, 200 k-points, bands at 120 k-points): 19 s on 16 vCPUs (AMD EPYC).", "r²SCAN single point with density of states (17 atoms, 96 k-points, 768-point k-mesh for the density of states): 14 s on 16 vCPUs (AMD EPYC).", "r²SCAN+SOC single point with density of states (17 atoms, 96 k-points, 768-point k-mesh for the density of states): 38 s on 16 vCPUs (AMD EPYC).", "Together these used 32 vCPU-minutes."]}}